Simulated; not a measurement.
{"series": "A free film of anatase (I4₁/amd) TiO2 with (100) faces, 8 layers of cations thick, bare", "what_changes": "the strain", "about": "These values are gathered from the members' own records, and the series may have further members that aren't given here. A pair of members is compared in the methods that have both. The methods disagree on it if two put it in opposite orders, each by more than any stated margin, and it's otherwise too close to tell if one is within that margin. Signs are counted likewise. A percentage is null where the mean size is within the margin. Agreement between methods doesn't show that they're right.", "quantities": [{"quantity": "the mean surface energy of its two faces, in J/m²", "methods_and_checks": ["Single points, in VASP unless another code is named, on r²SCAN+rVV10 structures that the learned potential PET-MAD searched, at 0 K with static nuclei. One-shot HSE06 is HSE06's energy and levels on r²SCAN+rVV10's orbitals, without self-consistency. r²SCAN+rVV10's bare surface energies, as means over Wulff shapes, against 17 measured on oxides, nearly all by calorimetry on powders: 28% off on average (our mark is 25%), and 7 are too large in size; the changes between them are 79% off (mark 50%), and 37 of 49 go the right way. This missed our marks. The measurements disagree too: monoclinic ZrO2 has 3.45 J/m² by its heat of solution (Radha et al., 2009), and 1.93 by that of adsorbing water (Drazin and Castro, 2015). r²SCAN+rVV10's shifts of the outer atoms, against 18 from diffraction on TiO2, Al2O3, MgO and ZnO: 64% off on average (our mark is 40%), and 12 are too large in size; 16 of 18 have the right sign. This missed our marks. A search with twice the effort, from another seed, found a lower form, by over 0.02 J/m², in 0 of 40 bare films that keep their phase. The largest gain was 0.00 J/m², or 0% of their mean surface energy. The records give the forms so found, but a film with no such start may have missed as much."], "members": [{"member": "at -2% biaxial strain", "r²SCAN+rVV10": 0.933, "r²SCAN": 0.741, "PBEsol": 0.65, "LDA": 0.869, "one-shot HSE06": 0.642}, {"member": "at its crystal's own lattice", "r²SCAN+rVV10": 0.969, "r²SCAN": 0.783, "PBEsol": 0.693, "LDA": 0.907, "one-shot HSE06": 0.688}, {"member": "at +2% biaxial strain", "r²SCAN+rVV10": 1.0, "r²SCAN": 0.821, "PBEsol": 0.733, "LDA": 0.942, "one-shot HSE06": 0.727}, {"member": "with its lattice free", "r²SCAN+rVV10": 0.954, "r²SCAN": 0.777, "PBEsol": 0.679, "LDA": 0.865, "one-shot HSE06": 0.667}], "agreement": {"margin": 0.02, "all methods": {"on_each_member's_sign": {"agree": 4, "disagree": 0}, "on_each_pair's_order": {"agree": 4, "disagree": 0, "too_close_to_tell": 2}}, "r²SCAN against r²SCAN+rVV10": {"on_each_member's_sign": {"agree": 4, "disagree": 0}, "on_each_pair's_order": {"agree": 5, "disagree": 0, "too_close_to_tell": 1}, "mean_difference": -0.183, "mean_absolute_difference_as_percent_of_the_mean_size": 19.0, "mean_absolute_difference_in_changes_between_members_as_percent_of_their_mean_size": 24.1}, "PBEsol against r²SCAN+rVV10": {"on_each_member's_sign": {"agree": 4, "disagree": 0}, "on_each_pair's_order": {"agree": 5, "disagree": 0, "too_close_to_tell": 1}, "mean_difference": -0.275, "mean_absolute_difference_as_percent_of_the_mean_size": 28.6, "mean_absolute_difference_in_changes_between_members_as_percent_of_their_mean_size": 22.7}, "LDA against r²SCAN+rVV10": {"on_each_member's_sign": {"agree": 4, "disagree": 0}, "on_each_pair's_order": {"agree": 4, "disagree": 0, "too_close_to_tell": 2}, "mean_difference": -0.0683, "mean_absolute_difference_as_percent_of_the_mean_size": 7.1, "mean_absolute_difference_in_changes_between_members_as_percent_of_their_mean_size": 44.0}, "one-shot HSE06 against r²SCAN+rVV10": {"on_each_member's_sign": {"agree": 4, "disagree": 0}, "on_each_pair's_order": {"agree": 5, "disagree": 0, "too_close_to_tell": 1}, "mean_difference": -0.283, "mean_absolute_difference_as_percent_of_the_mean_size": 29.4, "mean_absolute_difference_in_changes_between_members_as_percent_of_their_mean_size": 27.8}}}, {"quantity": "the film's energy over the compound's usual crystal, in meV per cation", "methods_and_checks": ["Single points, in VASP unless another code is named, on r²SCAN+rVV10 structures that the learned potential PET-MAD searched, at 0 K with static nuclei. One-shot HSE06 is HSE06's energy and levels on r²SCAN+rVV10's orbitals, without self-consistency. r²SCAN+rVV10's bare surface energies, as means over Wulff shapes, against 17 measured on oxides, nearly all by calorimetry on powders: 28% off on average (our mark is 25%), and 7 are too large in size; the changes between them are 79% off (mark 50%), and 37 of 49 go the right way. This missed our marks. The measurements disagree too: monoclinic ZrO2 has 3.45 J/m² by its heat of solution (Radha et al., 2009), and 1.93 by that of adsorbing water (Drazin and Castro, 2015). r²SCAN+rVV10's shifts of the outer atoms, against 18 from diffraction on TiO2, Al2O3, MgO and ZnO: 64% off on average (our mark is 40%), and 12 are too large in size; 16 of 18 have the right sign. This missed our marks. A search with twice the effort, from another seed, found a lower form, by over 0.02 J/m², in 0 of 40 bare films that keep their phase. The largest gain was 0.00 J/m², or 0% of their mean surface energy. The records give the forms so found, but a film with no such start may have missed as much."], "members": [{"member": "at -2% biaxial strain", "r²SCAN+rVV10": 275.8, "r²SCAN": 192.7, "PBEsol": 139.0, "LDA": 203.4, "one-shot HSE06": 109.8}, {"member": "at its crystal's own lattice", "r²SCAN+rVV10": 267.6, "r²SCAN": 177.3, "PBEsol": 130.9, "LDA": 218.6, "one-shot HSE06": 102.6}, {"member": "at +2% biaxial strain", "r²SCAN+rVV10": 312.5, "r²SCAN": 215.3, "PBEsol": 173.3, "LDA": 283.0, "one-shot HSE06": 146.9}, {"member": "with its lattice free", "r²SCAN+rVV10": 263.5, "r²SCAN": 175.5, "PBEsol": 127.1, "LDA": 206.9, "one-shot HSE06": 96.6}], "agreement": {"margin": 3.0, "all methods": {"on_each_member's_sign": {"agree": 4, "disagree": 0}, "on_each_pair's_order": {"agree": 3, "disagree": 2, "too_close_to_tell": 1}}, "r²SCAN against r²SCAN+rVV10": {"on_each_member's_sign": {"agree": 4, "disagree": 0}, "on_each_pair's_order": {"agree": 5, "disagree": 0, "too_close_to_tell": 1}, "mean_difference": -89.7, "mean_absolute_difference_as_percent_of_the_mean_size": 32.0, "mean_absolute_difference_in_changes_between_members_as_percent_of_their_mean_size": 28.7}, "PBEsol against r²SCAN+rVV10": {"on_each_member's_sign": {"agree": 4, "disagree": 0}, "on_each_pair's_order": {"agree": 6, "disagree": 0}, "mean_difference": -137.0, "mean_absolute_difference_as_percent_of_the_mean_size": 49.1, "mean_absolute_difference_in_changes_between_members_as_percent_of_their_mean_size": 5.5}, "LDA against r²SCAN+rVV10": {"on_each_member's_sign": {"agree": 4, "disagree": 0}, "on_each_pair's_order": {"agree": 4, "disagree": 2}, "mean_difference": -51.9, "mean_absolute_difference_as_percent_of_the_mean_size": 18.5, "mean_absolute_difference_in_changes_between_members_as_percent_of_their_mean_size": 87.8}, "one-shot HSE06 against r²SCAN+rVV10": {"on_each_member's_sign": {"agree": 4, "disagree": 0}, "on_each_pair's_order": {"agree": 6, "disagree": 0}, "mean_difference": -166.0, "mean_absolute_difference_as_percent_of_the_mean_size": 59.3, "mean_absolute_difference_in_changes_between_members_as_percent_of_their_mean_size": 3.9}}}, {"quantity": "the film's gap, in eV", "methods_and_checks": ["Single points, in VASP unless another code is named, on r²SCAN+rVV10 structures that the learned potential PET-MAD searched, at 0 K with static nuclei. One-shot HSE06 is HSE06's energy and levels on r²SCAN+rVV10's orbitals, without self-consistency. The crystals' ionisation energies in HSE06, one-shot or self-consistent, against 9 from photoemission on oxides and GaN: 7% off on average (our mark is 10%), and 3 are too large in size; the changes between them are 71% off (mark 50%), and 24 of 27 go the right way. This missed our marks. A search with twice the effort, from another seed, found a lower form, by over 0.02 J/m², in 0 of 40 bare films that keep their phase. The largest gain was 0.00 J/m², or 0% of their mean surface energy. The records give the forms so found, but a film with no such start may have missed as much. One-shot gaps are wider than self-consistent ones by 10% in TiO2, 32% in CeO2, and within 5% of them in our other compounds that had both."], "members": [{"member": "at -2% biaxial strain", "r²SCAN+rVV10": 2.61, "one-shot HSE06": 4.12}, {"member": "at its crystal's own lattice", "r²SCAN+rVV10": 2.62, "one-shot HSE06": 4.14}, {"member": "at +2% biaxial strain", "r²SCAN+rVV10": 2.64, "one-shot HSE06": 4.17}, {"member": "with its lattice free", "r²SCAN+rVV10": 2.63, "one-shot HSE06": 4.15}], "agreement": {"margin": 0.05, "one-shot HSE06 against r²SCAN+rVV10": {"on_each_member's_sign": {"agree": 4, "disagree": 0}, "on_each_pair's_order": {"agree": 0, "disagree": 0, "too_close_to_tell": 6}, "mean_difference": 1.52, "mean_absolute_difference_as_percent_of_the_mean_size": 57.9, "mean_absolute_difference_in_changes_between_members_as_percent_of_their_mean_size": null}}}, {"quantity": "the crystal's ionisation energy through the film's faces, as their mean, in eV", "methods_and_checks": ["Single points, in VASP unless another code is named, on r²SCAN+rVV10 structures that the learned potential PET-MAD searched, at 0 K with static nuclei. One-shot HSE06 is HSE06's energy and levels on r²SCAN+rVV10's orbitals, without self-consistency. The crystals' ionisation energies in HSE06, one-shot or self-consistent, against 9 from photoemission on oxides and GaN: 7% off on average (our mark is 10%), and 3 are too large in size; the changes between them are 71% off (mark 50%), and 24 of 27 go the right way. This missed our marks. A search with twice the effort, from another seed, found a lower form, by over 0.02 J/m², in 0 of 40 bare films that keep their phase. The largest gain was 0.00 J/m², or 0% of their mean surface energy. The records give the forms so found, but a film with no such start may have missed as much. One-shot gaps are wider than self-consistent ones by 10% in TiO2, 32% in CeO2, and within 5% of them in our other compounds that had both."], "members": [{"member": "at -2% biaxial strain", "r²SCAN+rVV10": 7.38, "one-shot HSE06": 8.07}, {"member": "at its crystal's own lattice", "r²SCAN+rVV10": 7.41, "one-shot HSE06": 8.1}, {"member": "at +2% biaxial strain", "r²SCAN+rVV10": 7.46, "one-shot HSE06": 8.15}, {"member": "with its lattice free", "r²SCAN+rVV10": 7.37, "one-shot HSE06": 8.06}], "agreement": {"margin": 0.05, "one-shot HSE06 against r²SCAN+rVV10": {"on_each_member's_sign": {"agree": 4, "disagree": 0}, "on_each_pair's_order": {"agree": 2, "disagree": 0, "too_close_to_tell": 4}, "mean_difference": 0.69, "mean_absolute_difference_as_percent_of_the_mean_size": 9.3, "mean_absolute_difference_in_changes_between_members_as_percent_of_their_mean_size": null}}}, {"quantity": "the mean surface stress, in N/m", "methods_and_checks": ["Single points, in VASP unless another code is named, on r²SCAN+rVV10 structures that the learned potential PET-MAD searched, at 0 K with static nuclei. One-shot HSE06 is HSE06's energy and levels on r²SCAN+rVV10's orbitals, without self-consistency. It hasn't been checked against measurements. A search with twice the effort, from another seed, found a lower form, by over 0.02 J/m², in 0 of 40 bare films that keep their phase. The largest gain was 0.00 J/m², or 0% of their mean surface energy. The records give the forms so found, but a film with no such start may have missed as much."], "members": [{"member": "at -2% biaxial strain", "r²SCAN+rVV10": 1.93}, {"member": "at its crystal's own lattice", "r²SCAN+rVV10": 1.76}, {"member": "at +2% biaxial strain", "r²SCAN+rVV10": 1.73}]}]}